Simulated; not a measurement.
{"formula": "Sr2CaCu2", "space_group": "P4/mbm", "property": "optical response and colour of a metal", "method": {"name": "r²SCAN", "program": "dft", "known_error": "In our tests on 21 metals, its reflectance near 633 nm missed the measured one by 4 percentage points in the median, but by 19 to 28 in copper, TiN and AuAl₂, and in an earlier test by 38 in VN."}, "notes": ["The spectrum is that of independent particles, without local fields or spin–orbit coupling. The free electrons' damping isn't calculated, but taken as 0.1 eV. The transitions between bands are smeared by 0.1 eV, and their lifetimes, which would smooth peaks and dips, are left out.", "A reflectance is a flat surface's at normal incidence, and the colour is that of its mirror reflection in daylight. They and ε are means over polarisations. The film is free-standing and has that mean ε, and the sunlight is AM1.5G. The sphere is far smaller than the wavelength, and a value for a range is a mean over photon energy. The dip is the lowest clear local minimum from 390 to 750 nm, and its place is only rough.", "r²SCAN puts the filled d bands of Cu too high, so any transitions from them begin too low, in a true metal by some tenths of an eV.", "The lowest plasmon is taken as the first energy at which ε₁ rises through zero with an ε₂ under 2, or under 5 if that zero is sharp. The strongest peak of energy loss can lie far higher."], "values": {"unscreened_plasma_energy_of_free_electrons_eV": 2.76, "polarisation_of_plasmon_and_onset": "none, as they are those of the mean ε", "lowest_plasmon_eV": 7.01, "interband_onset_eV": null, "reflectance_percent": {"450 nm": 54, "550 nm": 58, "633 nm": 66, "650 nm": 69}, "permittivity_at_633_nm": {"ε1": -8.1, "ε2": 7.5}, "dip_in_reflectance": {"wavelength_nm": 410, "reflectance_percent": 45}, "interband_ε2": {"0.5 eV": 71, "0.75 eV": 51, "1 eV": 42, "1.25 eV": 27, "1.5 eV": 16, "2 eV": 7.4, "3 eV": 5.0, "5 eV": 2.1}, "plasmonic_quality_−ε1/ε2_at_633_nm": 1.1, "colour_CIELAB": {"L*": 82, "a*": 1, "b*": 6, "C*": 6}, "sunlight_absorbed_by_an_opaque_piece_percent": 34, "daylight_through_a_10_nm_film_percent": 46, "width_of_hyperbolic_range_eV": 0.0, "absorption_of_a_small_sphere_in_water_um2_per_um3": {"400 to 700 nm": 39, "700 to 1350 nm": 5.4}, "mean_interband_ε2_from_800_to_2500_nm": 40}, "structure": {"cell": {"a": 8.122, "c": 4.557}, "sites": [["Sr", "4g", 0.1714, 0.6714, 0], ["Ca", "2b", 0, 0, 0.5], ["Cu", "4h", 0.3925, 0.8925, 0.5]], "relaxed_in": "r²SCAN", "starting_structure": "a calculated one from the Alexandria database"}, "ground_state": {"method": "r²SCAN", "program": "dft", "energy_above_hull_meV_per_atom": 71, "magnetic_order": "none"}, "notes_on_the_results": {"notes": ["With the transitions between bands, the lowest plasmon lies at 7.01 eV, where the mean ε₁ rises through zero and ε₂, with the free electrons' part, is 1.3. By axis, the lowest plasmons are: 7.00 eV across c and 6.46 eV along c.", "The mean ε₂ of the transitions between bands is already over 1 at 0.3 eV, the lowest energy that is looked at, so no onset is given. A clear window, in which it stays under 1 just above the plasmon, is looked for only where the plasmon lies under 5 eV.", "At 633 nm, depending on the polarisation, it reflects 68% across c and 61% along c, a contrast of 7 points.", "Between 0.5 and 5 eV, a small sphere of it in water absorbs with its most prominent peak at 4.36 eV, where its cross-section for each volume is 158 μm² per μm³ and ε is −2.3 + 2.1i. The sphere's plasmon needs ε₁ near −3.5 and a small ε₂.", "From 6.46 eV to 6.96 eV, ε₁ is negative for one polarisation and positive for another, and that is the widest of several such stretches. But to count as hyperbolic it has to be larger in size than ε₂ in both, and no such range is 0.05 eV wide. Within that stretch it comes nearest at 6.60 eV, where ε is −0.13 + 1.4i across c and 0.18 + 1.5i along c."]}, "run_times": {"this_property": ["r²SCAN single point with independent-particle optics (10 atoms, 192 k-points, 96-point k-mesh for the optics, 182 bands, k·p interpolation between the k-points): 1.9 min on 4 vCPUs (AMD EPYC)."]}}